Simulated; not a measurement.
{"formula": "TaB2", "space_group": "P6/mmm", "property": "a first look at the mean thermal expansion and, from orthorhombic up, each axis's", "method": {"name": "quasi-harmonic phonons in a learned potential, starting from the crystal as relaxed in r²SCAN", "program": "the learned potential PET-OMat", "settings": {"potential": "PET-OMat"}, "run_in": "PET-OMat", "by_quantity": ["bulk modulus: PET-OMat, Reuss's bound at 300 K, on a structure that the potential relaxed and DFT didn't", "Grüneisen parameter: PET-OMat, quasi-harmonic to first order, on a structure that the potential relaxed and DFT didn't, at 300 K", "heat capacity: PET-OMat, quasi-harmonic to first order, at constant pressure, on a structure that the potential relaxed and DFT didn't, at 300 K", "linear thermal expansion: PET-OMat, quasi-harmonic to first order, on a structure that the potential relaxed and DFT didn't, at 300 K; a mean over directions", "mean linear thermal expansion: PET-OMat, quasi-harmonic to first order, on a structure that the potential relaxed and DFT didn't; a mean over directions"], "in_general": "The potential, not DFT, relaxes the crystal, whose phonons are calculated with it pulled and pushed. Grüneisen's relation gives the expansion, at the volume of 0 K. A potential's phonons can change erratically with strain. Which axis expands most is often wrong. The potential gives the forces and stresses. Our own scripts relax the crystal and take its compliance and force constants by finite differences, phonopy interpolates those, and the scripts sum over the modes.", "caveats": ["This first-order formula was chosen here over the full quasi-harmonic one because it matched measured expansions better, and this crystal may have been among those compared."]}, "caution": "Some of these results are doubtful; see the notes after them.", "values": {"mean_linear_thermal_expansion_at_300_K_by_a_learned_potential_in_10⁻⁶/K": 4.9, "mean_linear_thermal_expansion_from_300_to_1000_K_by_a_learned_potential_in_10⁻⁶/K": 6.5, "mean_Grüneisen_parameter_at_300_K_by_a_learned_potential": 1.36, "thermal_pressure_coefficient_at_300_K_by_a_learned_potential_in_MPa/K": 4.05, "Reuss_bulk_modulus_at_300_K_by_a_learned_potential_in_GPa": "273.1 (and 287.0 at 0 K without vibrations)", "heat_capacity_at_constant_pressure_at_300_K_by_a_learned_potential_in_J/(K·mol_of_atoms)": 16.8, "thermal_expansion_along_a_at_300_K_by_a_learned_potential_in_10⁻⁶/K": 1.0, "thermal_expansion_along_b_at_300_K_by_a_learned_potential_in_10⁻⁶/K": 1.0, "thermal_expansion_along_c_at_300_K_by_a_learned_potential_in_10⁻⁶/K": 12.7}, "structure": {"cell": {"a": 3.09, "c": 3.306}, "sites": [["Ta", "1a", 0, 0, 0], ["B", "2d", "1/3", "2/3", 0.5]], "relaxed_in": "r²SCAN", "starting_structure": "a measured one from the Crystallography Open Database"}, "notes_on_the_results": {"notes": ["Thermal expansion, quasi-harmonic to first order, in the learned potential PET-OMat, which learned PBE. The potential itself relaxed the crystal, to 9.22 Å³ per atom, and every value here is for that structure, which DFT didn't relax. The phonons are on a dense mesh, with the crystal pulled and pushed a little. The axes are those of its cell in P6/mmm, with a = 3.11 and c = 3.31 Å. The values along them are very unsure: the length of our pulls alone can part two equivalent directions by 10 × 10⁻⁶/K, as it did when hcp Zr was treated as orthorhombic. It leaves out electrons, spins, defects, melting and other changes of phase, and any anharmonicity beyond the modes' shift with strain.", "At 300 K the mean linear coefficient is 4.9 × 10⁻⁶/K: 1.0 across c and 12.7 along c. The mean coefficient is 1.8 at 100 K, 3.5 at 200 K, 5.8 at 400 K, 6.3 at 500 K, 6.8 at 700 K, 7.1 at 1000 K and 7.2 at 1300 K, and averages 6.5 from 300 to 1000 K. The modes and the stiffness are kept as at 0 K, so a real crystal's coefficient usually rises further when hot.", "At 300 K the coefficient is the mean Grüneisen parameter, 1.36, times the heat capacity, 2.99 J/(K cm³), over three times the bulk modulus, 276.0 GPa by Reuss's bound, all at the volume that zero-point motion gives at 0 K. The first two multiply to the thermal pressure coefficient, by which the pressure rises at fixed volume: 4.05 MPa/K.", "The lowest third of the modes, at 135 cm⁻¹ on average and with 99% of their kinetic energy on Ta, have a Grüneisen parameter of 1.30, and add 2.3 × 10⁻⁶/K to the mean coefficient. For the middle third (505 cm⁻¹, 99% on B) those are 1.39 and 1.6, and for the highest (707 cm⁻¹, 100% on B) 1.44 and 1.1.", "If the cell were held, the thermal pressure would grow by 3.04 across c and 5.52 along c, in MPa/K. The compliances that turn that into strain, at the volume of 0 K, are S₁₁ + S₁₂ = 1.99, S₁₃ = −0.92 and S₃₃ = 3.31 per TPa.", "Zero-point motion changes the static crystal's volume by +0.73%, and warming to 300 K by a further +0.23%. That takes the bulk modulus from the static crystal's 287.0 GPa to 273.1. The heat capacity at 300 K is 16.7 J/(K·mol of atoms) at constant volume, and 16.8 at constant pressure."], "on_the_method": {"caveats": ["The phonons are on a dense mesh, with the crystal pulled and pushed a little. The axes are those of its cell in P6/mmm, with a = 3.11 and c = 3.31 Å. The values along them are very unsure: the length of our pulls alone can part two equivalent directions by 10 × 10⁻⁶/K, as it did when hcp Zr was treated as orthorhombic. It leaves out electrons, spins, defects, melting and other changes of phase, and any anharmonicity beyond the modes' shift with strain."]}}, "run_times": {"this_calculation": ["The learned potential PET-OMat, relaxation (3 atoms): 8 s on 4 vCPUs (AMD EPYC).", "The learned potential PET-OMat, relaxation, and quasi-harmonic phonons in supercells (3-atom unit cell): 44 s on 4 vCPUs (AMD EPYC).", "Together these used 3.5 vCPU-minutes."]}}